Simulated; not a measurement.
{"formula": "Ba2NdMoO6", "space_group": "C2/m", "property": "orbital make-up of the electronic states", "method": {"name": "r²SCAN+U (U = 2.7 eV on Mo), with Löwdin's projections of the states", "program": "our DFT code", "known_error": "In our tests on eleven compounds of Cr to Ni, VASP's U, which acts on other orbitals than our DFT code's, gave the d states 1 to 9 points more of the valence edge, in one made the lowest empty state another band's, and moved the d states' centre up by up to 0.4 eV and the anion's p down by up to 0.6 in the five where those were compared, while another choice of orbitals often changes a share by 10 to 60% of itself."}, "notes": ["Our DFT code projects the states on free atoms' orbitals, made orthogonal by Löwdin's method, and our own script averages over energy, so counts and shares are approximate.", "A shell's centre is the mean energy of the middle 80% of its filled states, over all its element's atoms, and its marks are the means around their 10% and 90% points. Its count includes its share of the bonds, so a formally empty shell has one too.", "What a shell has below the lowest energy that is counted, as in the 2s bands of N, O and F, is left out, so its count can be short.", "Energies are from the valence-band top, and states are counted down to −12 eV, or −17 for Ba 5p. A shell may have gaps between its marks, so its centre is a mean and needn't be a level. Weight in a distant band can pull a mark far out, and the centre too.", "The U lowers the filled states of the shell that it acts on and raises the empty ones, so these figures depend on its size.", "The shares of the highest filled and the lowest empty state are means over any states that are degenerate with them. Those within 0.3 eV can differ, since a flatter band nearby can outweigh that state.", "The rest of the states lies in shells that aren't named, such as most elements' outer s, or in no orbital, as between the atoms. Most metals' empty p shells aren't projected on, so their neighbours' counts and shares take in part of that weight.", "The empty d shell of Ba is projected on for the shares, and not for the counts.", "The d shells of Ba and Nd are wide enough to take in part of the neighbours' states, so their weight in the filled states can be too high.", "These states are calculated without spin–orbit coupling, which would split Ba 5p.", "The remaining notes are on the crystal's structure and ground state.", "A measured crystal that otherwise matches it is reported with a distortion to a lower symmetry, which the calculated one lacks.", "Nd is calculated as trivalent, with its 4f electrons held in the core, so their moment and levels are left out. Its PAW file is pslibrary's, regenerated with an added f projector that was set by agreement with VASP.", "The gap in r²SCAN+U may be too narrow, but a U on Mo or W can also open a gap in a crystal that is really a metal.", "r²SCAN+U can choose the wrong magnetic order, or give one to a crystal that really has none.", "A U can give moments to a compound with one d electron that really has none, as it does the metal SrVO₃, and VO₂, whose ions really pair.", "With a U, an order of the d orbitals can distort a crystal far more than it really does."], "caution": "The crystal's structure or ground state is in some doubt; see the notes after the results.", "structure": {"cell": {"a": 10.367, "b": 6.083, "c": 6.123, "beta": 125.72}, "sites": [["Ba", "4i", 0.248, 0, 0.7407], ["Nd", "2a", 0, 0, 0], ["Mo", "2d", 0, 0.5, 0.5], ["O", "4i", 0.2771, 0, 0.217], ["O", "8j", 0.0331, 0.266, 0.3028]], "relaxed_in": "r²SCAN+U (U = 2.7 eV on Mo)", "starting_structure": "a calculated one from the Materials Project"}, "values": {"filled_shells": {"Ba 5p": {"electrons_per_atom": 5.9, "centre_eV": -12.39, "lower_mark_eV": -12.6, "upper_mark_eV": -11.7}, "Nd 5d": {"electrons_per_atom": 1.3, "centre_eV": -3.78, "lower_mark_eV": -5.6, "upper_mark_eV": -2.2}, "Mo 4d": {"electrons_per_atom": 3.4, "centre_eV": -4.77, "lower_mark_eV": -5.8, "upper_mark_eV": -1.0}, "O 2p": {"electrons_per_atom": 5.0, "centre_eV": -3.28, "lower_mark_eV": -5.2, "upper_mark_eV": -2.0}}, "shares_within_0.3_eV_of_the_valence_band_top_percent": {"Mo 4d": 46, "O 2p": 42, "Ba 5d": 5, "Nd 5d": 4, "the rest": 4}, "shares_within_0.3_eV_of_the_conduction_band_bottom_percent": {"Mo 4d": 63, "Nd 5d": 15, "O 2p": 14, "Ba 5d": 6, "the rest": 3}, "shares_of_the_highest_filled_state_percent": {"Mo 4d": 46, "O 2p": 45, "Ba 5d": 5, "the rest": 4}, "shares_of_the_lowest_empty_state_percent": {"Mo 4d": 63, "Nd 5d": 18, "O 2p": 11, "Ba 5d": 6, "the rest": 2}}, "ground_state": {"method": "r²SCAN+U", "program": "our DFT code", "energy_above_hull_meV_per_atom": 4, "magnetic_order_without_4f_moments": "antiferromagnetic"}, "notes_on_the_results": {"notes": ["The highest energy at which Ba 5p holds most of the states is −12.16 eV, and the next band begins 5.80 eV above that.", "The remaining notes are on the crystal's structure and ground state.", "The crystal's relaxation began in space group Fm-3m with 10 atoms in the primitive cell, and didn't keep that symmetry.", "The electrons with a U may settle in several states, and this is the lowest that a search found in this cell."]}, "run_times": {"this_property": ["Our DFT code, r²SCAN+U single point with density of states, 2 runs (20 atoms, 100 k-points, 567-point k-mesh for the density of states, spin-polarised): 3.0 to 6.2 min each on 16 vCPUs (AMD EPYC).", "Of these, the runs added for the analysis of the shells (methods run: r²SCAN+U) used 47 vCPU-minutes.", "Of these, the runs added for the analysis of the band edges (methods run: r²SCAN+U) used 1.7 vCPU-hours.", "A calculation may also rest on runs that weren't added for it."]}}